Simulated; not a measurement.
{"formula": "SrGeTeO6", "space_group": "P-31c", "property": "relaxed structure and formation energy", "method": {"name": "r²SCAN", "program": "dft", "known_error": "On oxides and halides in our tests, it missed measured formation enthalpies by 0.07 eV per atom and volumes by 1% on average. Its competing phases and elements may have used any of our builds. Put on one zero, their energies agreed within 0.13 meV per atom in nine of ten, but about one magnetic run in fifty ended in another state."}, "notes": ["A learned potential took the relaxation's first steps, and DFT finished it. No distortion of lower symmetry was looked for, except any that an order of spins or orbitals brings, so the crystal may be unstable against one.", "The values with spin–orbit coupling rest on a further run, with no atom moved. All the others leave it out.", "The hull is built from a list of measured and predicted phases of these elements, in the same method. Most of those were relaxed by a learned potential and then loosely by DFT, which in a few left the potential's cell as it was.", "The gap in r²SCAN is typically 20 to 30% too narrow, by our tests."], "structure": {"cell": {"a": 5.079, "c": 10.883}, "sites": [["Sr", "2b", 0, 0, 0], ["Ge", "2c", "1/3", "2/3", 0.25], ["Te", "2d", "2/3", "1/3", 0.25], ["O", "12i", 0.0041, 0.3823, 0.1511]], "relaxed_in": "r²SCAN", "before_relaxation": {"source": "a calculated one from the Alexandria database", "space_group": "P-31c", "cell": {"a": 5.15, "c": 10.967}, "sites": [["Sr", "2b", 0, 0, 0], ["Ge", "2c", "1/3", "2/3", 0.25], ["Te", "2d", "2/3", "1/3", 0.25], ["O", "12i", 0.0038, 0.3828, 0.1501]]}}, "values": {"formation_energy_eV_per_atom": -1.973, "energy_above_hull_meV_per_atom": 0, "cohesive_energy_eV_per_atom": 4.75, "band_gap_eV": 4.01, "gap_is_direct": false, "least_direct_gap_eV": 4.11, "density_g_per_cm3": 5.24, "volume_Å3_per_atom": 13.51, "magnetic_order": "none", "formation_energy_with_spin_orbit_eV_per_atom": -1.965, "band_gap_with_spin_orbit_eV": 4.01, "least_direct_gap_with_spin_orbit_eV": 4.11, "dimensions_of_bonding": 3, "is_polar": false, "nearest_neighbours_Å": {"Ge–O": 1.9, "Te–O": 1.93, "Sr–O": 2.54}, "neighbours": {"Sr": "6 O at 2.54 Å [SrO₆ octahedron, angles 82 to 98°]", "Ge": "6 O at 1.90 Å [GeO₆ octahedron, angles 81 to 98°]", "Te": "6 O at 1.93 Å [TeO₆ octahedron, angles 80 to 98°]", "O": "1 Ge at 1.90 Å, 1 Te at 1.93 Å (Ge–O–Te 100°) and 1 Sr at 2.54 Å"}, "lowest_mixture_of_other_formulas": [{"formula": "SrTeO4", "space_group": "Pbcn", "share_of_atoms": 0.667, "formation_energy_eV_per_atom": -1.962, "structure_is_from": "the Materials Project"}, {"formula": "GeO2", "space_group": "P4_2/mnm", "share_of_atoms": 0.333, "formation_energy_eV_per_atom": -1.818, "structure_is_from": "the Materials Project"}], "energy_above_that_mixture_meV_per_atom": -58}, "measured": ["Measured on SrGeTeO6 (P312): volume 13.34 Å³/atom (diffraction)."], "notes_on_the_results": {"notes": ["Through its 6 O, Sr shares corners with 6 Ge and 6 Te. Through its 6 O, Ge shares edges with 3 Te, and corners with 6 Sr. Through its 6 O, Te shares edges with 3 Ge, and corners with 6 Sr.", "The formation energy is relative to fcc Sr (ferromagnetic in r²SCAN, unlike the real metal; the moments lower that metal by about 8 meV per Sr atom), diamond Ge, trigonal Te and O₂ molecules.", "Another structure of this formula, a measured one (COD 1522217) in space group P312, is level with the crystal, and has nearly the same volume.", "No moments survive from a start with parallel spins.", "The band gap is indirect, from a point near k = (0.21, 0.17, 0.32) to Γ. The least direct gap lies at Γ. Here k is in the reciprocal axes of the conventional cell."]}, "run_times": {"relaxation_and_ground_state": ["The learned potential PET-MAD, first guess at the structure, which DFT may not use (18 atoms): 12 s on 4 vCPUs (AMD EPYC).", "r²SCAN single point, 3 runs (18 atoms): from 6 s (32 k-points) to 19 s (256 k-points) on 4 vCPUs (AMD EPYC), summing to 34 s.", "r²SCAN relaxation (18 atoms, 48 k-points, 5 steps): 13 s on 4 vCPUs (AMD EPYC).", "r²SCAN single point with band energies, 3 runs (18 atoms, 48 k-points): from 10 s (bands at 24 k-points) to 15 s (bands at 35 k-points) on 4 vCPUs (AMD EPYC), summing to 37 s.", "r²SCAN+SOC single point with band energies (18 atoms, 32 k-points, bands at 10 k-points): 9 s on 16 vCPUs (AMD EPYC).", "Together these used 8.8 vCPU-minutes."]}}